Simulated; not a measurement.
{"formula": "In3CrF6", "space_group": "R-3", "property": "surface energy and band edges", "of": {"face": "(1 1 -2 0)", "termination": "In, with 4 F at 1.08 Å beneath it as cut"}, "method": {"name": "r²SCAN+U (U = 1 eV on Cr) on a slab", "program": "dft"}, "notes": ["The cut isn't flat, but goes round some atoms.", "The cut breaks 5.4 In–F (2.30 to 2.45 Å) bonds per nm², besides 5.4 In–F (2.74 to 2.85 Å) contacts, for the two new faces together.", "With a U, the d or f electrons at a face may have several states, and no other was sought.", "The slab is bare and stoichiometric. A learned potential (PET-OMat) chose its cut and starting positions, from which r²SCAN+U relaxed it, with its middle held.", "The remaining notes are on the crystal's structure and ground state.", "In our tests on five chlorides and bromides, the gap in r²SCAN with a U was up to 1.5 eV too narrow. We have tested no fluoride, whose gap may be several eV too narrow.", "r²SCAN+U can choose the wrong magnetic order, or give one to a crystal that really has none."], "caution": "Some of these results are doubtful; see the notes after them.", "values": {"surface_energy_J_per_m2": null, "ionisation_energy_eV": null, "electron_affinity_eV": null}, "structure": {"cell": {"a": 8.914, "c": 14.353}, "sites": [["In", "18f", 0.0294, 0.2395, 0.2502], ["Cr", "3a", 0, 0, 0], ["Cr", "3b", 0, 0, 0.5], ["F", "18f", 0.0898, 0.2071, 0.5738], ["F", "18f", 0.0991, 0.8951, 0.9223]], "relaxed_in": "r²SCAN+U (U = 1 eV on Cr)", "starting_structure": "a calculated one from the Alexandria database", "slab": {"atoms": 60, "thickness_A": 13.4, "surface_cell": {"a": 7.03, "b": 10.86, "gamma": 75.4}}}, "ground_state": {"method": "r²SCAN+U", "program": "dft", "energy_above_hull_meV_per_atom": 20, "magnetic_order": "ferromagnetic", "kind_of_order_is_decided_in_this_method": false}, "notes_on_the_results": {"notes": ["More than 3.5 Å below the face, neighbouring atoms move 1.3 Å against each other as the slab relaxes, so it may no longer be a piece of this crystal. So its figures are unreliable, and none is given as a value.", "The remaining notes are on the crystal's structure and ground state.", "The magnetic order is undecided, since the lowest states are too close to rank with confidence.", "The gap depends on the order: in r²SCAN+U and on the same k-points, another state, with opposed spins and no net moment, has a gap that is 0.18 eV wider."], "on_the_method": {"known_error": "None applies, since it gives no value."}}, "run_times": {"this_property": ["The learned potential PET-OMat, first guess at the structure, which DFT may not use (20 atoms): 8 s on 4 vCPUs (AMD EPYC).", "The learned potential PET-OMat, screening and relaxations of candidate slabs, 4 runs: from 2.0 min (at most 96 atoms, 1 face) to 8.5 min (at most 96 atoms, 13 faces) on 16 vCPUs (AMD EPYC), summing to 19 min.", "r²SCAN+U relaxation in a fixed cell, 10 runs (spin-polarised, cell with vacuum): from 50 s (40 atoms, 6 k-points, 7 steps) to 5.5 min (120 atoms, 4 k-points, 11 steps) on 16 vCPUs, summing to 26 min.", "r²SCAN+U single point, 14 runs (spin-polarised): from 14 s (40 atoms, 4 k-points, cell with vacuum) to 3.0 min (120 atoms, 4 k-points, cell with vacuum) on 16 vCPUs, summing to 14 min.", "r²SCAN+U single point, 2 runs (20 atoms, spin-polarised): 21 s (36 k-points) and 56 s (45 k-points) on 4 vCPUs.", "r²SCAN+U single point with band energies, 4 runs (spin-polarised, cell with vacuum): from 3.1 min (100 atoms, 6 k-points, bands at 17 k-points) to 5.5 min (120 atoms, 4 k-points, bands at 14 k-points) on 16 vCPUs, summing to 18 min.", "r²SCAN+U single point with band energies (20 atoms, 3×3×3 k-mesh, bands at 1 k-point, spin-polarised): 10 s on 4 vCPUs (AMD EPYC).", "HSE06 single point with band energies (20 atoms, 3×3×3 k-mesh, bands at 4 k-points, spin-polarised): 51 s on 16 vCPUs (AMD EPYC).", "HSE06 single point, 3 runs (4 k-points, spin-polarised, cell with vacuum): from 3.0 min (60 atoms) to 18 min (80 atoms) on 16 vCPUs, summing to 25 min.", "Together these used 27 vCPU-hours.", "These runs were for 6 cuts of its faces together."]}}